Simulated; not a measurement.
{"step": "CH3OH* → CH3O* + H*", "covered_by": "O*, 10 in the cell, or 9.7 a nm²", "face": "Ir(111)", "about": "Part of a network of reactions for the thermal atomic layer deposition of Ir on itself. The slab was cut from the crystal at rev-vdW-DF2's lattice (a = 3.859 Å), and is 11.1 Å thick, with its lowest 67% of atoms held. In rev-vdW-DF2's tests of this slab with Cl, CO and an adatom, a finer k-mesh than the energies' moved an energy of adsorption by up to 0.02 eV (1.0%), a wider cell (where the site was the same) by 0.05 eV (2.3%), and more held layers by 0.06 eV (2.9%), where the percentages are of those energies' mean size.", "method": "Plane-wave PAW DFT in our DFT code. rev-vdW-DF2 made the structures and vibrations, from starts that learned potentials proposed, and r²SCAN+rVV10, optB88-vdW and RPBE are single points on those structures. optB88-vdW is close kin to rev-vdW-DF2, so their agreement shows little. RPBE has no dispersion, so it binds large fragments too weakly, to the slab and to each other. A star marks what is adsorbed. Energies are electronic, with no zero-point energy unless they say so. PET-MAD ran with D3 dispersion. The slab is Ir96, with its lowest 64 atoms held, in a cell of 1.03 nm² by 27.5 Å, with a dipole correction. Its k-mesh is 2×2 shifted for structures and 3×3 shifted for energies, which are extrapolated from a Gaussian smearing of 0.2 eV. Each energy had a search for lower electronic states. rev-vdW-DF2's also tested for a magnet, and the other methods have spin only where it found one. In a bond or a structure the slab's atoms are marked (s) and the layer's (l), and z is from the slab's highest atom under the layer alone. Atoms count as bonded within 1.22 times the sum of their covalent radii plus 0.1 Å, and hollows of different stacking aren't told apart. Wavenumbers are with the slab held still, so by the reduced mass the stretch of a bond to one of its atoms is too low, by up to about half where that atom is much the lighter. The layer is held still too, so the stretch of a heavy atom's bond to one of its light atoms can be several times too low. The layer's copies are spectators, and whatever the equation names is added to them. Every structure has that same count, which stay whole on the slab but are arranged anew, and its energy is taken against the layer alone, as its own search arranged it, which needn't be the lowest way. What is added can squeeze the spectators into the rest of a small cell, which can cost more than on a wide face at this coverage. Only a metal atom that is added, bare or in a complex, may bond to spectators, and not if one of its ligands is their like. Any other bond to one counts as another species, and so as another step. Whether such a layer would form, or last at a process's temperature, isn't tested here. Each reactant and product is at its lowest found, in a cell of its own with the whole layer.", "the_layer_alone_in_rev-vdW-DF2": {"copies_by_their_bonds": {"O to 3 Ir": 10}}, "search": "The learned potential PET-MAD began 18 scans and 40 guesses with the bonds half made, tried tops in 64 further arrangements of the spectators, and refined the lowest. DFT tried 2 of its lowest paths, and a lower one may exist. Moves between sites, of the spectators too, are taken to be faster than the step.", "known_errors": ["Against 15 barriers of small molecules on Ru, Rh, Ir and NiAl, derived from measurements (three are those of functionals that match molecular beams, one of them RPBE), the mean absolute error was 0.41 eV (46% of the mean size) in rev-vdW-DF2, 0.50 (55%) in r²SCAN+rVV10, 0.35 (39%) in optB88-vdW and 0.16 (18%) in RPBE. On average rev-vdW-DF2 put the 7 from the gas 0.56 eV (77%) too low, the 5 splittings on the surface 0.29 eV (31%) too low and the 3 recombinations 0.28 eV (22%) too high. In rev-vdW-DF2, 29 differences between them of over 0.2 eV (0.87 on average) were 58% off, and 86% had the right sign. So rev-vdW-DF2 missed our pass mark (0.2 eV and 25%, with differences under 50% off and 85% right in sign). RPBE met it. Trends between faces are barely tested. No measured case had a halogen, a precursor or a large ligand, or was on Mo or a silicide.", "That check is of clean faces. Among spectators only two values were checked, water's binding among O on Ru and CO's barrier to burning among O on Rh (with 0.44 of a layer, against the measured 0.5), and the mean absolute error was 0.18 eV (20% of the mean size) in rev-vdW-DF2, 0.33 (37%) in r²SCAN+rVV10, 0.18 (21%) in optB88-vdW and 0.27 (30%) in RPBE. These are too few for a pass.", "A lower arrangement may exist. A fragment that is no step's reactant has seldom had such a start.", "Of 161 random states and tops on covered faces, a search twice as long from another seed found one lower by over 0.1 eV for 29 (18%), by 1.12 eV at most, and only a higher one for 25. It found one for 1 of the 2 that had none.", "In 14 random cases with no spin in the narrower cells, VASP's r²SCAN+rVV10 gave the saddles' heights over their two ends within 0.008 eV of this program's on average (1.0% of their mean size), and 0.04 eV at worst."], "outcome": "The top is a saddle that was converged on DFT's forces, with a negative curvature along its mode. DFT relaxations from its two sides gave the structures before and after it. Those could stop at 0.05 eV/Å, so either may be a shelf and no true minimum.", "top_above_the_reactants_eV": {"covered": {"rev-vdW-DF2": 1.34, "r²SCAN+rVV10": 1.47, "optB88-vdW": 1.41, "RPBE": 1.45, "range": "0.13 eV, 9% of their mean size (0.13 eV without RPBE)"}, "clean": {"rev-vdW-DF2": 0.7, "r²SCAN+rVV10": 0.77, "optB88-vdW": 0.73, "RPBE": 0.81}}, "top_above_the_free_molecule_eV": {"covered": {"rev-vdW-DF2": 0.73, "r²SCAN+rVV10": 0.61, "optB88-vdW": 0.75, "RPBE": 1.63, "range": "1.02 eV, 110% of their mean size (0.14 eV without RPBE)", "signs": "agree"}, "clean": {"rev-vdW-DF2": 0.0, "r²SCAN+rVV10": -0.13, "optB88-vdW": 0.01, "RPBE": 0.77}}, "top_above_the_products_eV": {"covered": {"rev-vdW-DF2": 0.33, "r²SCAN+rVV10": 0.45, "optB88-vdW": 0.34, "RPBE": 0.35, "range": "0.12 eV, 33% of their mean size (0.12 eV without RPBE)"}, "clean": {"rev-vdW-DF2": 0.55, "r²SCAN+rVV10": 0.67, "optB88-vdW": 0.56, "RPBE": 0.44}}, "reaction_energy_eV": {"covered": {"rev-vdW-DF2": 1.01, "r²SCAN+rVV10": 1.02, "optB88-vdW": 1.06, "RPBE": 1.1, "range": "0.09 eV, 9% of their mean size (0.05 eV without RPBE)", "signs": "agree"}, "clean": {"rev-vdW-DF2": 0.16, "r²SCAN+rVV10": 0.09, "optB88-vdW": 0.17, "RPBE": 0.36}}, "rise_of_the_top_from_the_clean_face_eV": {"rev-vdW-DF2": 0.73, "r²SCAN+rVV10": 0.74, "optB88-vdW": 0.74, "RPBE": 0.87, "range": "0.14 eV, 18% of their mean size (0.01 eV without RPBE)", "signs": "agree"}, "rates": {"about": "By transition-state theory, at kT/h over the highest in free energy of the top and the two sides, with no tunnelling, diffusion or count of equivalent paths. Where two fragments meet, a constant is per site, and is to be multiplied by both coverages. The adsorbate's atoms vibrate harmonically on a rigid slab, with imaginary modes and those under 50 cm⁻¹ raised to that, which understates the entropy of what is loosely bound. They leave out the layer's own vibrations and the entropy of its arrangements.", "°C": [200, 300, 400], "forward": {"rev-vdW-DF2_zero_point_change_to_the_top_eV": -0.18, "rev-vdW-DF2_prefactor_over_the_top_at_300_°C_per_s": "1.8e+12", "log10_rate_constant_per_s": {"rev-vdW-DF2": [-0.2, 2.0, 3.6], "r²SCAN+rVV10": [-1.5, 0.9, 2.6], "optB88-vdW": [-0.9, 1.4, 3.0], "RPBE": [-1.4, 1.0, 2.7], "range": [1.3, 1.1, 1.0], "range_without_RPBE": [1.3, 1.1, 1.0]}}, "backward": {"rev-vdW-DF2_zero_point_change_to_the_top_eV": -0.04, "rev-vdW-DF2_prefactor_over_the_top_at_300_°C_per_s": "3.0e+12", "log10_rate_constant_per_s": {"rev-vdW-DF2": [9.4, 9.9, 10.3], "r²SCAN+rVV10": [8.1, 8.9, 9.4], "optB88-vdW": [9.2, 9.8, 10.2], "RPBE": [9.1, 9.7, 10.2], "range": [1.3, 1.0, 0.9], "range_without_RPBE": [1.3, 1.0, 0.9]}}, "from_the_gas": {"about": "Of an ideal gas that is trapped at every collision, and then either leaves or takes this step, on 15 sites a nm². It assumes a free way to where the path begins, which may be a ready hole in the layer, so the real chance may be orders of magnitude lower.", "collisions_per_site_and_s_at_10_Pa": [14000.0, 13000.0, 12000.0], "log10_chance_per_collision_if_the_way_in_is_free": {"rev-vdW-DF2": [-11.1, -9.9, -9.0], "r²SCAN+rVV10": [-9.9, -8.8, -8.1], "optB88-vdW": [-11.4, -10.1, -9.1], "RPBE": [-20.8, -17.9, -15.8], "range": [10.9, 9.1, 7.7], "range_without_RPBE": [1.5, 1.3, 1.0]}}}, "in_rev-vdW-DF2": {"apart": {"CH3OH*": "O to 1 Ir", "CH3O*": "O to 1 Ir", "H*": "H to 1 Ir"}, "along_the_path": {"before": {"eV_against_the_top_on_the_structures_mesh": -1.04, "parting_O5–H6_Å": 0.98, "bonded": "O to 1 Ir"}, "top": {"eV_against_the_top_on_the_structures_mesh": 0.0, "parting_O5–H6_Å": 1.61, "bonded": "O to 1 Ir; H to 1 Ir"}, "after": {"eV_against_the_top_on_the_structures_mesh": -0.06, "parting_O5–H6_Å": 2.33, "bonded": "O to 1 Ir; H to 1 Ir"}}, "at_the_top": {"bonds_to_the_slab_Å": {"O5–Ir(s)": [2.05], "H6–Ir(s)": [1.66]}, "own_bonds_Å": {"C1–H2": 1.1, "C1–H3": 1.1, "C1–H4": 1.1, "C1–O5": 1.42}, "bader_charge_e": -0.15, "bader_charges_e": {"C1": 0.47, "H2": 0.05, "H3": 0.04, "H4": 0.03, "O5": -0.9, "H6": 0.17}, "work_function_eV": {"the_layer_alone": 6.36, "with_it": 6.0}, "wavenumbers_cm-1": "290i 87 136 211 260 342 492 738 976 1105 1115 1398 1412 1424 1473 2903 2975 2998", "to_the_nearest_spectators_Å": ["H2–O(l) 2.33", "H6–O(l) 2.42", "H4–O(l) 2.69"], "structure_Å": "C1 0.00 0.00 2.92; H2 0.52 -0.97 2.96; H3 0.09 0.50 3.90; H4 -1.07 -0.18 2.70; O5 0.61 0.87 1.97; H6 -0.32 2.08 1.46; Ir(s) 0.62 0.56 -0.06; Ir(s) -0.71 2.82 0.02; O(l) 0.64 -2.54 1.24; O(l) -0.68 4.46 1.21; O(l) -3.33 -0.18 1.25"}}, "notes": ["In RPBE the reactant lies above the free molecule at this structure, so barriers and rates from that state mean little there."], "run_times": ["a search for a fragment's layers with the learned potential PET-MAD (114 atoms): 1,346 s on 16 vCPUs (AMD EPYC).", "anneals by molecular dynamics, and relaxations with a learned potential, and not DFT (106 atoms): 139 s on one shared H100.", "relaxations with a learned potential, and not DFT (106 atoms): 1 s on one shared H100.", "rev-vdW-DF2 relaxation of a slab in our DFT code, 5 runs (106 atoms): 68 to 192 s each on 16 vCPUs (AMD EPYC, Intel Xeon).", "rev-vdW-DF2 single point on a slab in our DFT code, with a search for lower electronic states, 3 runs (106 to 112 atoms): 48 to 767 s each on 16 vCPUs (AMD EPYC, Intel Xeon).", "a search for a fragment's poses with the learned potential PET-MAD (102 atoms): 256 s on 16 vCPUs (AMD EPYC).", "a search for a step's saddles with the learned potential PET-MAD, 2 runs (102 to 112 atoms): 408 to 1,303 s each on 16 vCPUs (AMD EPYC).", "a search for a fragment's poses among spectators with the learned potential PET-MAD (112 atoms): 634 s on 16 vCPUs (Intel Xeon).", "rev-vdW-DF2 search for a saddle and its ends in our DFT code, with the learned potential PET-MAD choosing the steps (112 atoms): 1,301 s on 16 vCPUs (AMD EPYC).", "r²SCAN+rVV10 single point on a slab in our DFT code, with a search for lower electronic states, 2 runs (106 to 112 atoms): 225 to 413 s each on 16 vCPUs (AMD EPYC, Intel Xeon).", "optB88-vdW single point on a slab in our DFT code, with a search for lower electronic states, 2 runs (106 to 112 atoms): 71 to 100 s each on 16 vCPUs (AMD EPYC).", "RPBE single point on a slab in our DFT code, with a search for lower electronic states, 2 runs (106 to 112 atoms): 48 to 123 s each on 16 vCPUs (AMD EPYC, Intel Xeon).", "rev-vdW-DF2 force constants of an adsorbate by finite differences in our DFT code (112 atoms): 1,156 s on 16 vCPUs (Intel Xeon)."]}